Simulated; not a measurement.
{"formula": "Co4Ir", "space_group": "I4/m", "property": "electric field gradients and quadrupole couplings", "method": {"name": "r²SCAN", "program": "dft", "known_error": "These runs use the DFT code's usual PAW data, as the ground state did."}, "notes": ["The gradients are for atoms at rest. Vzz is the tensor's principal value of largest size. A coupling is the size of eQVzz/h, for the isotope's tabulated quadrupole moment Q (Stone, IAEA, INDC(NDS)-0833, 2021).", "Spin–orbit coupling is left out, which can move the gradients at and beside Ir. In our tests it moved some heavy elements' by next to nothing, and Bi's in Bi₂Se₃ by over half.", "The gradients are those of the magnetic state, whose order, uneven filling of the orbitals or slight distortion can give a site a gradient or an asymmetry that the structure's symmetry forbids. Where it makes a site's atoms differ, the largest is given. An NQR line leaves out the hyperfine field of that order, which would split it.", "The remaining notes are on the crystal's structure and ground state.", "r²SCAN puts the magnetic metals Cr, Fe and Co too low in energy beside many of their compounds, so one that has been made can seem unstable, most of all where that element is among its competing phases.", "The magnetic orders were compared without spin–orbit coupling, which is strong on Ir, and can change which is lowest.", "r²SCAN can give a metal moments that are too large, or that the real one lacks, and can choose the wrong order."], "caution": "Some of these results are doubtful; see the notes after them.", "values": {"sites": {"Co": {"Vzz_1e21_V_per_m2": -1.05, "asymmetry": 0.8, "isotope": "59Co", "quadrupole_coupling_size_MHz": 10.7, "highest_NQR_line_MHz": 2.13}, "Ir": {"Vzz_1e21_V_per_m2": 1.42, "asymmetry": 0.0, "Vzz_axis": "along c", "isotope": "191Ir", "quadrupole_coupling_size_MHz": 28.0, "highest_NQR_line_MHz": 14.0}}}, "structure": {"cell": {"a": 5.714, "c": 3.61}, "sites": [["Co", "8h", 0.1956, 0.4016, 0], ["Ir", "2a", 0, 0, 0]], "relaxed_in": "r²SCAN", "starting_structure": "a calculated one from the Alexandria database"}, "ground_state": {"method": "r²SCAN", "program": "dft", "energy_above_hull_meV_per_atom": 23, "magnetic_order": "ferromagnetic"}, "notes_on_the_results": {"notes": ["At Ir, a coarser mesh of k-points changes the gradient by 5%.", "By Löwdin's projections in the DFT code, Ir's d orbitals hold 8.16 electrons, and dxy + dx²−y² − (dxz + dyz)/2 − dz² is −0.02, with z along the axis of Vzz. These counts move charge from anions to cations, so they compare only between sites with like neighbours, and to about 0.03 electron. A positive imbalance makes Vzz more positive, but uneven p orbitals, which aren't counted, often outweigh it.", "The gradient at Ir is less sure than the known error says.", "At Co, a coarser mesh of k-points may change the gradient by up to a quarter, or by 0.04 × 10²¹ V/m² where it is small.", "Where the asymmetry is near 1, Vzz's sign and axis say little."]}, "run_times": {"this_property": ["r²SCAN single point with electric field gradients (5 atoms, 6,912 k-points, spin-polarised): 89 s on 16 vCPUs (Intel Xeon).", "r²SCAN single point with electric field gradients on a coarser k-mesh as a check (5 atoms, 3,072 k-points, spin-polarised): 3.0 min on 4 vCPUs (Intel Xeon).", "r²SCAN single point (5 atoms, 1,440 k-points, spin-polarised): 48 s on 4 vCPUs (AMD EPYC).", "Together these used 39 vCPU-minutes."]}}